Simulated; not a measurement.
{"material": "amorphous Ge₂₅Te₄₆Se₂₉", "family": "infrared chalcogenide glasses", "design": {"base": "Te", "second": "Se", "second_percent": 29, "third": "Ge", "third_percent": 25, "fourth": null, "fourth_percent": 0}, "nominal_atomic_percent": {"Ge": 25.0, "Se": 29.0, "Te": 46.0}, "method": "A learned potential (a NEP) cooled 6 melts of about 100 atoms (starting temperature 1200 K) at 0.7 K/ps, under 0.3 GPa, and another, PET-MAD, annealed them. r²SCAN+rVV10 then relaxed each glass's atoms and volume at 0 K. The melts were cooled under a load, which was chosen to bring six trial glasses near their measured densities. So fast a quench leaves more disorder than a real glass has, and the composition may really crystallise or unmix. VASP then calculated the cells in r²SCAN+rVV10 at one k-point, without spin. A cell counts as relaxed if no force is over 0.15 eV/Å. A learned potential proposes how the ions follow a strain or a field, and directions in which it slides are pinned. That can leave one cell's modulus a fifth too high. The moduli are Voigt's averages, an upper bound. Neighbours are counted within 0.4 Å of the sum of their covalent radii but not across four-membered rings, and their means are over the atoms. The mean bond length averages each kind of bond's median. The formation energy is from the elements' crystals and molecules, whose runs had their own cutoff and k-meshes, with no correction. The electrons' responses are plain r²SCAN's. The spectrum is of independent electrons on a finer mesh, with the empty bands raised by HSE06's shift. Tauc's line is fitted where α is 100,000 to 400,000 per cm. The index is at 1550 nm, from that spectrum alone. The index leaves out the defects' absorption, below the Tauc gap or under 0.25 eV in r²SCAN. A nearly gapless cell's index can be a fifth from the others'.", "check_against_measurements": {"summary": "Against measurements on chalcogenide films and glasses, this method's mean error, and its root-mean-square error in a change, were: density 3% low and 4% (32 cases, and 1 with no value); Young's modulus 14% low and 20% (32 cases); index 7% high and 11% (18 cases); dielectric constant κ 4% high and 24% (8 cases, and 2 with no value); Tauc gap 22% low and 29% (27 cases). Over amorphous materials of all sorts, they were 1% high and 2% for 50 bond lengths, and 1% high and 13% for 53 coordination numbers. Between like materials the Tauc gap did no better than predicting no change. There were too few cases to judge dielectric constant κ. No formation energy or thermal conductivity was compared.", "properties": {"density": {"bar": "met", "least_change_taken_as_resolved": "10%"}, "Young's modulus": {"bar": "missed, with an error in a change of 20%, against a bar of 13% and 44% for predicting no change", "least_change_taken_as_resolved": "22%"}, "refractive index": {"bar": "missed, with an error in a change of 11%, against a bar of 3.5% and 22% for predicting no change", "least_change_taken_as_resolved": "13%"}, "mean bond length": {"bar": "missed, with an error in a change of 2.7% among films, against a bar of 2% and 22% for predicting no change", "least_change_taken_as_resolved": "4%"}, "mean coordination number": {"bar": "missed, with an error in a change of 13% (15% among films), against a bar of 10% and 69% for predicting no change", "least_change_taken_as_resolved": "17%"}}, "failed": {"Tauc gap, between like materials": "an error in a change of 29%, against a bar of 9% and 24% for predicting no change"}}, "remarks": ["Tauc's line is fitted to the cells' mean r²SCAN spectrum of independent electrons, raised by that much, where α is 100,000 to 400,000 cm⁻¹."], "density_g_per_cm3": {"mean": 4.886, "standard_error": 0.026, "cells": 6}, "youngs_modulus_gpa": {"mean": 17.442, "standard_error": 1.34, "cells": 6}, "refractive_index": {"mean": 3.545, "standard_error": 0.068, "cells": 4}, "tauc_gap_ev": {"mean": 0.718, "standard_error": 0.04, "cells": 4}, "mean_coordination": {"mean": 2.557, "standard_error": 0.034, "cells": 6}, "mean_bond_length_angstrom": {"mean": 2.556, "standard_error": 0.007, "cells": 6}, "formation_energy_ev_per_atom": {"mean": -0.04, "standard_error": 0.004, "cells": 6}, "reuss_lower_bound_on_youngs_modulus_gpa": 15.927, "neighbours": {"Ge": {"Ge": {"number": 0.147, "median_distance_angstrom": 2.49}, "Se": {"number": 2.16, "median_distance_angstrom": 2.386}, "Te": {"number": 1.62, "median_distance_angstrom": 2.617}}, "Se": {"Ge": {"number": 1.862, "median_distance_angstrom": 2.386}, "Te": {"number": 0.161, "median_distance_angstrom": 2.593}}, "Te": {"Ge": {"number": 0.88, "median_distance_angstrom": 2.617}, "Se": {"number": 0.101, "median_distance_angstrom": 2.593}, "Te": {"number": 1.167, "median_distance_angstrom": 2.803}}}, "spectrum": {"note": "Near and below the gap it includes the defect states that so fast a quench leaves.", "photon_energy_ev": [0.2, 0.7, 1.2, 1.7, 2.2, 2.7, 3.2, 3.7], "epsilon_2": [0.0, 7.217, 2.904, 6.831, 8.737, 9.824, 9.409, 8.279]}, "notes_on_the_results": {"remarks": ["Cell 1 gave no response to a field. Its gap in r²SCAN is under 0.25 eV, which is too narrow for a finite field.", "Cell 2 gave no response to a field. The electrons didn't reach self-consistency.", "Cell 3 gave no response to a field. Its ε∞ was very uneven or far too large, as a level in the gap can make it, and is left out.", "Cell 4 gave no response to a field. Its gap in r²SCAN is under 0.25 eV, which is too narrow for a finite field.", "HSE06's highest filled and lowest empty levels at Γ, which may be a defect's, lie 0.45, 1.23, 0.53, 0.35 eV apart in the cells. It puts the six levels on each side of the gap 0.37 eV further apart, on average, than r²SCAN does.", "The cells' own indices are 3.545, 3.383, 3.553, 3.704, and those cells' mean density is 4.880 g/cm³.", "These cells' mean spectrum absorbs at the index's wavelength (α is about 40,000 cm⁻¹), so that figure is the real part."]}, "run_times": ["melt and quench on a learned NEP in LAMMPS, and an anneal on PET-MAD-S 1.6, 6 runs (100 atoms): 922 to 1,188 s each on 4 vCPUs (AMD EPYC).", "r²SCAN+rVV10 relaxation in VASP, 6 runs (100 atoms): 862 to 1,961 s each on 16 vCPUs (AMD EPYC, Intel Xeon).", "r²SCAN response to a field in VASP, with no result, 3 runs: 113 to 6,733 s each on 16 vCPUs (AMD EPYC, Intel Xeon).", "r²SCAN+rVV10 elastic constants in VASP, 6 runs (100 atoms): 1,119 to 1,627 s each on 16 vCPUs (AMD EPYC).", "HSE06 levels in VASP, 4 runs (100 atoms): 177 to 321 s each on 16 vCPUs (AMD EPYC, Intel Xeon).", "r²SCAN optical spectrum in VASP, 4 runs (100 atoms): 765 to 934 s each on 16 vCPUs (AMD EPYC).", "r²SCAN response to a field in VASP (100 atoms): 4,344 s on 16 vCPUs (AMD EPYC).", "r²SCAN+rVV10 force constants in VASP (100 atoms): 849 s on 16 vCPUs (AMD EPYC)."]}